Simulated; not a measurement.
{"formula": "YPS4", "space_group": "I4_1/acd", "property": "point defect", "of": {"defect": "Ca on Y's site", "site": ["Y", "8a", 0, 0.25, 0.375]}, "method": {"name": "HSE06 supercell at one k-point, with the atoms held where r²SCAN left them after a search in PBEsol, and corrected for its size", "program": "VASP 6.6.1, with our DFT code for the band gap and the permittivities, and pydefect 0.10.1 for the correction", "known_error": "Only two deep acceptors' levels were checked, which were 0.06 and 0.13 eV deeper than measured; it binds localised holes less deeply than our study in r²SCAN, by up to 2 eV in the widest gaps."}, "notes": ["Charges from +1 to −1 were calculated, in a supercell of 48 atoms whose images lie 10.7 Å apart. There, at one mean-value k-point, away from Γ, VASP relaxed eleven defect structures with PBEsol, and then, with r²SCAN, the best at each charge that the defect held. A relaxation stops, often at its first step in the second functional, once it is predicted to gain under 4 meV more in the first or 8 meV in the second, and that gain is counted. One that runs out of steps may have up to 50 meV left. The size correction (after Kumagai and Oba) uses a static permittivity of 10.3 to 11.8 by axis. Of two sites it is on the one that is lowest at a charge of −1, by 0.00 eV in PBEsol. Its other charges were started only there, and on another site its levels may differ.", "This Ca has no valence electron left to give once the defect's charge is −1, so at +1 the further holes are on the host's atoms. Only the nearest neighbours are listed, so longer bonds may be left out.", "The remaining notes are on the crystal's structure and ground state.", "The gap in r²SCAN is typically 20 to 30% too narrow, by our tests."], "caution": "Some of these results are doubtful; see the notes after them.", "values": {"host_band_gap_eV": 3.21, "stable_charges": [1, -1], "further_charges_may_be_stable": true, "transition_levels": [{"charges": "+1/-1", "above_valence_band_eV": 0.36, "below_conduction_band_eV": 2.85}]}, "structure": {"origin_choice": 2, "cell": {"a": 10.74, "c": 19.095}, "sites": [["Y", "8a", 0, 0.25, 0.375], ["Y", "8b", 0, 0.25, 0.125], ["P", "16e", 0.0377, 0, 0.25], ["S", "32g", 0.0661, 0.0043, 0.8391], ["S", "32g", 0.0882, 0.1133, 0.0034]], "relaxed_in": "r²SCAN", "starting_structure": "a measured one from the Crystallography Open Database"}, "ground_state": {"method": "r²SCAN", "program": "our DFT code", "energy_above_hull_meV_per_atom": 0, "magnetic_order": "none"}, "notes_on_the_results": {"notes": ["VASP then ran HSE06 on three of the defect's structures and on the perfect cell, with the atoms held. Those are the states that were stable in r²SCAN or might become so, and the hybrid hasn't tested any other charge. The valence-band top is the perfect cell's highest level, moved by r²SCAN's step from its k-point to the true top, and the gap of 3.2 eV is HSE06's by our DFT code.", "As the Fermi level rises through the gap, the defect's charge goes from +1 to −1. (+1/−1) lies 0.36 eV above the valence-band top and 2.85 eV below the conduction-band bottom. It takes more than one electron at once, but there the charge 0 lies 0.01 eV higher, so near that a negative U isn't shown.", "Counting from the valence-band top, the study from r²SCAN's energies, in the same gap, has (+1/0) unsettled at 0.11 eV; (0/−1) at 0.62 eV. That study's energy at a charge of 0 isn't plain r²SCAN's, whose self-interaction tends to spread a carrier. The trapped hole's energy is taken from its orbital, as calculated in the same structure without that carrier.", "At a charge of −1, it has 8 S at 2.88 to 3.13 Å, where Y had 8 S at 2.82 to 3.01 Å. At a charge of +1, it has 8 S at 2.73 to 3.11 Å, where Y had 8 S at 2.82 to 3.01 Å, and lies 0.3 Å off the site, and 2 S atoms have moved 1.0 to 1.1 Å off their sites, and two S have formed a bond of 2.13 Å.", "With self-interaction taken out, the study in r²SCAN traps a hole 0.62 eV from the valence-band top, at a charge of 0. Methods can differ by half an eV or more on such a carrier, even on one structure.", "HSE06 often makes so wide a gap too narrow, by a few tenths of an eV or, in the widest, by over 2 eV, so levels may lie further from one edge or both than is given, and one just inside the true gap may be missed.", "The remaining notes are on the crystal's structure and ground state.", "Only estimates put some other structures of this formula higher, so one may still be lower. They rest on stored DFT results in our DFT code's r²SCAN+rVV10, shifted by a fit to the scale of our DFT code's r²SCAN. Only the shift depends on structures that a learned potential relaxed."]}, "run_times": {"this_property": ["Our DFT code, r²SCAN single point (48 atoms, 16 k-points): 24 s on 4 vCPUs (Intel Xeon).", "Our DFT code, HSE06 single point with band energies (48 atoms, 2×2×2 k-mesh, bands at 2 k-points): 3.5 min on 32 vCPUs (Intel Xeon).", "Our DFT code, r²SCAN single point with band energies (48 atoms, 16 k-points, bands at 4 k-points): 15 s on 16 vCPUs (Intel Xeon).", "Our DFT code, r²SCAN DFPT Γ-point phonons, permittivity and Born charges with their ground state (48 atoms, 16 k-points, further k-points of its own for the field's response): 2.5 min on 16 vCPUs (AMD EPYC).", "pydefect, finite-size charge corrections, 20 runs: 2 to 4 s each on 4 vCPUs (AMD EPYC), summing to 53 s.", "Its runs, timed or not, include those on the perfect crystal, and the semilocal search for the defect's structures."]}}